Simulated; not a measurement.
{"material": "amorphous SiO₂/largely crystalline HfO₂ with an oxide layer of 50% Lu and 50% Pm", "family": "dipole layers between amorphous silica and largely crystalline hafnia", "design": {"dopant": "Lu", "codopant": "Pm", "share": 50}, "added_cations_1e14_per_cm2": {"Lu": 3.63, "Pm": 3.63}, "method": "Learned potentials made this structure. NEP89 quenched the two films, and PET-MAD relaxed them, and then, with every mass set to 25 u, melted the middle of the stack at 5000 K, held it at 3200 K for 4.5 ps, cooled it to 1400 K in 9 ps and then to 100 K, and relaxed it. r²SCAN in our DFT code at 500 eV (PAW, Γ point, dipole correction) then relaxed it for up to 12 steps, towards 0.12 eV/Å. Atoms tagged 0 stayed where the potentials put them, and those tagged 2 moved as one body. The undoped stacks' and crystalline oxides' values were calculated beforehand in our DFT code, with the same PAW files. A threshold shift is the vacuum step of a blank, which is the same stack with a layer of HfO₂, less this stack's. The learned potential is poor for open 4f shells, so it melted La in place of Pm, and only the DFT relaxation tells the two apart. There Pm is trivalent, with its 4f electrons held in the core, so their levels are left out of the gap.", "check_against_measurements": "This method missed its check: for six elements, differences between mean shifts were 0.32 V off, where 0.25 was allowed and predicting no change gives 0.44. That supports a large change's direction, and not its size. The other quantities are unchecked. No measured shift was compared for Lu. No measured shift was compared for Pm.", "limits": "There is no silicon channel, gate metal or fixed charge, and the layer was put at the interface by hand. The potentials have no explicit long-range electrostatics. PET-MAD's energies favour large dipoles more than r²SCAN's do, so it probably exaggerates differences between layers. The slab's free faces can set its gap. The melt's height is fixed by an assumed volume for each oxide, which the added thickness mostly repeats.", "note": "This is one small glass. Its step scatters from glass to glass by 0.6 to 1.2 V, depending on the layer, so only the mean of many is a prediction. A state's shares are as our DFT code divides it among the atoms, and another division would give other shares.", "caution": "Some of these results are doubtful; see the notes after them.", "zero_of_the_shifts": "The blank only adds HfO₂ to HfO₂, which should shift nothing, yet its vacuum step lies 0.26 ± 0.05 V from that of the stack with no layer, for an unknown cause. So the zero of these shifts is unsure by about that much, and those from the blank were mostly more negative than the measured ones.", "threshold_shift_of_all_cells_V": {"mean": -0.48, "standard_error": 0.073, "cells": 127, "mean_from_the_stack_with_no_layer": -0.215}, "r2SCAN": {"vacuum_step_hafnia_less_silica_eV": -0.614, "slab_gap_eV": 3.995, "highest_filled_state_shares": {"O": 0.94, "Si": 0.0, "Hf": 0.06, "Lu": 0.0, "Pm": 0.0}, "lowest_empty_state_shares": {"O": 0.4, "Si": 0.0, "Hf": 0.58, "Lu": 0.0, "Pm": 0.01}, "threshold_shift_V": -1.061, "largest_force_left_eV_per_angstrom": 0.426, "dopants": {"Lu": {"effective_coordination_number": 5.55, "oxygen_bond_angstrom": 2.237, "share_of_its_oxygens_on_Si": 0.58, "share_of_its_oxygens_on_Hf": 0.58}, "Pm": {"effective_coordination_number": 4.56, "oxygen_bond_angstrom": 2.328, "share_of_its_oxygens_on_Si": 0.28, "share_of_its_oxygens_on_Hf": 0.78}}, "Si_O_Si_bridges": 40, "oxygens_on_one_Si": 16, "O_O_bonds": 0}, "structure_from_the_learned_potentials": {"cell_angstrom": [10.5, 10.5, 29.0], "elements": "O O O Si O O O Si Si Si O O O O Si O O O O O O O O O O Si Si O O O Si Si O Si O O Si O O O Si Si Si O Si O O Si O O O O O O O O Si O Si O O Si Si O Si O Si Si O Si O O O Hf O O Hf O O Hf O O O Hf O O Hf Hf Hf O O Hf Hf O O O Hf Hf O O O O O O O Hf O Hf Hf Hf O O O O O O O Hf O O Hf O O Hf O Hf O O O Hf Hf O Hf O O O O O O O O Hf Hf O Lu O O O Lu Pm Pm O O Pm O Pm O Lu O O O O O Lu", "tags": "10011101101011011000001010011010111000100000101001110010001011000011011122122111111212222111221121222212211112121222111122112111111121211222212111111111111111111111", "positions_angstrom": [[10.333, 1.056, 17.56], [8.244, 7.063, 5.047], [1.873, 1.411, 6.866], [10.086, 6.569, 12.584], [0.754, 7.422, 11.767], [2.441, 6.376, 10.087], [1.326, 9.439, 7.135], [7.478, 5.459, 11.022], [9.882, 2.703, 9.504], [7.905, 9.722, 8.342], [5.765, 9.463, 11.91], [9.821, 8.393, 6.325], [6.229, 5.972, 11.831], [6.848, 4.088, 14.801], [4.308, 3.884, 6.255], [3.819, 0.785, 11.41], [6.075, 2.915, 9.466], [9.495, 9.501, 8.672], [7.973, 9.884, 5.131], [5.726, 4.216, 5.532], [7.394, 2.097, 5.399], [3.8, 10.243, 7.36], [5.03, 2.592, 12.959], [7.485, 3.846, 7.448], [7.399, 5.672, 9.403], [7.238, 3.66, 5.835], [0.405, 1.994, 6.615], [0.317, 2.373, 10.774], [7.593, 3.782, 11.428], [1.698, 5.361, 7.602], [3.243, 6.436, 14.374], [2.68, 9.256, 7.983], [3.884, 3.481, 10.644], [4.173, 9.821, 12.078], [8.5, 1.878, 9.788], [7.784, 0.582, 7.461], [1.443, 4.853, 6.071], [3.001, 4.612, 5.561], [8.565, 9.751, 11.792], [8.394, 4.509, 5.057], [8.338, 4.94, 8.306], [3.43, 1.327, 7.256], [1.965, 6.646, 8.541], [0.536, 7.417, 8.598], [6.962, 0.759, 16.204], [4.382, 4.26, 7.859], [9.481, 4.263, 9.275], [0.031, 8.687, 7.728], [7.431, 8.528, 7.304], [2.118, 9.698, 9.448], [3.895, 9.995, 13.686], [6.837, 1.264, 11.529], [0.649, 3.451, 5.978], [0.347, 5.81, 5.268], [7.004, 9.815, 9.65], [4.195, 2.248, 6.168], [9.213, 5.822, 5.583], [9.158, 5.789, 7.21], [7.124, 10.099, 11.261], [9.852, 1.128, 5.735], [4.804, 6.796, 14.672], [3.831, 2.398, 11.885], [8.248, 0.815, 5.907], [3.086, 7.684, 7.922], [8.273, 8.459, 5.888], [10.147, 2.132, 8.011], [2.389, 7.158, 11.529], [4.516, 3.247, 9.164], [3.798, 1.894, 8.728], [7.203, 2.472, 10.49], [3.261, 8.549, 11.583], [2.933, 6.276, 12.77], [8.984, 1.054, 21.678], [5.06, 9.891, 22.378], [5.106, 2.618, 19.782], [3.786, 2.748, 23.576], [5.259, 6.211, 22.066], [0.064, 2.678, 20.078], [9.322, 7.933, 21.322], [4.292, 4.343, 19.219], [9.202, 8.335, 17.232], [8.528, 5.69, 16.291], [0.422, 4.772, 17.791], [2.679, 7.774, 23.322], [2.565, 2.622, 12.844], [0.892, 4.424, 21.883], [5.153, 2.678, 22.036], [7.613, 1.011, 23.214], [0.222, 6.42, 21.866], [0.304, 9.675, 15.79], [3.464, 10.344, 16.164], [0.398, 9.555, 17.967], [2.439, 4.427, 23.185], [3.24, 9.729, 23.771], [8.645, 3.804, 21.374], [7.001, 6.826, 21.026], [10.321, 2.622, 22.143], [1.056, 4.361, 19.627], [5.859, 8.16, 22.867], [6.708, 5.999, 23.563], [3.646, 4.331, 21.54], [6.174, 4.397, 21.659], [4.805, 6.265, 19.905], [8.573, 9.532, 23.176], [0.985, 8.369, 22.413], [2.124, 4.082, 16.656], [8.239, 3.92, 18.579], [1.964, 9.655, 14.583], [9.578, 6.386, 17.848], [7.834, 7.633, 22.737], [6.968, 8.342, 15.225], [8.982, 2.681, 23.695], [2.554, 3.262, 18.876], [1.308, 2.757, 23.748], [1.41, 6.183, 23.627], [0.963, 0.765, 22.207], [4.534, 8.016, 17.883], [6.013, 7.782, 19.235], [1.617, 1.165, 14.755], [1.745, 6.263, 20.355], [10.071, 9.861, 21.614], [3.713, 7.801, 21.664], [5.662, 9.325, 20.293], [7.825, 5.139, 20.059], [5.997, 0.068, 23.953], [8.894, 8.722, 15.327], [6.129, 10.343, 17.24], [5.641, 4.616, 17.773], [7.66, 6.664, 18.63], [2.711, 7.37, 18.952], [7.247, 4.183, 16.783], [2.546, 7.764, 15.024], [7.746, 4.325, 23.061], [0.89, 7.492, 18.043], [6.276, 0.95, 21.649], [9.758, 5.698, 19.951], [0.146, 5.162, 13.049], [6.507, 2.764, 23.544], [9.138, 6.057, 23.073], [3.663, 0.952, 21.7], [3.864, 6.039, 23.585], [10.326, 1.447, 15.552], [2.539, 1.148, 23.346], [2.96, 5.596, 18.013], [7.119, 2.421, 13.552], [7.522, 2.124, 16.912], [8.785, 6.233, 11.623], [9.884, 10.004, 19.63], [0.548, 3.174, 13.042], [8.685, 1.635, 19.177], [0.392, 10.203, 10.913], [9.315, 2.121, 13.867], [6.034, 1.153, 14.939], [3.933, 0.797, 18.363], [2.767, 5.092, 15.104], [6.93, 6.3, 13.964], [0.996, 9.822, 12.942], [4.869, 8.73, 15.855], [8.383, 0.178, 15.579], [9.436, 7.441, 13.834], [2.256, 9.52, 18.776], [3.515, 2.619, 16.577], [0.6, 3.291, 15.582], [3.813, 1.664, 14.721]]}, "structure_after_r2SCAN": {"cell_angstrom": [10.5, 10.5, 29.0], "elements": "O O O Si O O O Si Si Si O O O O Si O O O O O O O O O O Si Si O O O Si Si O Si O O Si O O O Si Si Si O Si O O Si O O O O O O O O Si O Si O O Si Si O Si O Si Si O Si O O O Hf O O Hf O O Hf O O O Hf O O Hf Hf Hf O O Hf Hf O O O Hf Hf O O O O O O O Hf O Hf Hf Hf O O O O O O O Hf O O Hf O O Hf O Hf O O O Hf Hf O Hf O O O O O O O O Hf Hf O Lu O O O Lu Pm Pm O O Pm O Pm O Lu O O O O O Lu", "tags": "10011101101011011000001010011010111000100000101001110010001011000011011122122111111212222111221121222212211112121222111122112111111121211222212111111111111111111111", "positions_angstrom": [[9.777, 1.376, 17.295], [8.244, 7.063, 5.047], [1.873, 1.411, 6.866], [9.973, 6.686, 12.375], [0.651, 7.636, 11.656], [2.397, 6.418, 10.091], [1.326, 9.439, 7.135], [7.464, 5.551, 10.957], [9.867, 2.714, 9.483], [7.905, 9.722, 8.342], [5.538, 9.604, 11.794], [9.821, 8.393, 6.325], [6.3, 6.127, 11.835], [6.436, 4.048, 14.716], [4.308, 3.884, 6.255], [3.593, 0.942, 11.336], [6.062, 2.878, 9.452], [9.495, 9.501, 8.672], [7.973, 9.884, 5.131], [5.726, 4.216, 5.532], [7.394, 2.097, 5.399], [3.8, 10.243, 7.36], [4.951, 2.641, 12.867], [7.485, 3.846, 7.448], [7.315, 5.655, 9.325], [7.238, 3.66, 5.835], [0.405, 1.994, 6.615], [0.354, 2.324, 10.694], [7.562, 3.886, 11.372], [1.698, 5.361, 7.602], [3.02, 6.701, 14.31], [2.68, 9.256, 7.983], [3.846, 3.592, 10.573], [3.968, 9.99, 12.0], [8.495, 1.905, 9.828], [7.784, 0.582, 7.461], [1.443, 4.853, 6.071], [3.001, 4.612, 5.561], [8.259, 9.799, 12.29], [8.394, 4.509, 5.057], [8.338, 4.94, 8.306], [3.43, 1.327, 7.256], [1.965, 6.646, 8.541], [0.536, 7.417, 8.598], [6.584, 0.796, 16.168], [4.382, 4.26, 7.859], [9.486, 4.271, 9.266], [0.031, 8.687, 7.728], [7.431, 8.528, 7.304], [2.088, 9.765, 9.409], [3.684, 10.145, 13.594], [6.795, 1.329, 11.528], [0.649, 3.451, 5.978], [0.347, 5.81, 5.268], [7.173, 9.814, 9.764], [4.195, 2.248, 6.168], [9.213, 5.822, 5.583], [9.158, 5.789, 7.21], [6.994, 10.16, 11.377], [9.852, 1.128, 5.735], [4.578, 6.958, 14.726], [3.728, 2.541, 11.834], [8.248, 0.815, 5.907], [3.086, 7.684, 7.922], [8.273, 8.459, 5.888], [10.147, 2.132, 8.011], [2.276, 7.317, 11.458], [4.52, 3.254, 9.149], [3.798, 1.894, 8.728], [7.197, 2.545, 10.512], [3.095, 8.728, 11.456], [2.877, 6.503, 12.695], [8.194, 1.394, 21.312], [4.271, 10.23, 22.013], [4.199, 2.847, 19.508], [2.997, 3.088, 23.211], [4.47, 6.551, 21.7], [-0.58, 2.96, 19.782], [8.526, 8.293, 20.974], [3.53, 4.671, 19.036], [8.778, 8.572, 16.502], [7.764, 5.833, 16.07], [-0.155, 5.28, 17.367], [1.89, 8.113, 22.957], [2.503, 2.915, 12.788], [0.102, 4.764, 21.518], [4.364, 3.017, 21.67], [6.824, 1.351, 22.849], [-0.567, 6.76, 21.5], [-0.05, 10.059, 15.49], [3.183, 10.725, 16.055], [-0.198, 9.821, 17.626], [1.65, 4.766, 22.82], [2.451, 10.068, 23.406], [7.849, 4.174, 20.981], [6.247, 7.146, 20.644], [9.532, 2.962, 21.777], [0.165, 4.752, 19.271], [5.07, 8.499, 22.502], [5.919, 6.338, 23.198], [2.856, 4.671, 21.175], [5.385, 4.736, 21.293], [4.056, 6.717, 19.574], [7.784, 9.872, 22.811], [0.196, 8.708, 22.048], [1.648, 4.474, 16.474], [7.905, 4.186, 18.227], [1.744, 9.991, 14.507], [8.922, 6.793, 17.452], [7.045, 7.972, 22.372], [6.709, 8.636, 14.659], [8.193, 3.02, 23.33], [1.753, 3.778, 18.566], [0.519, 3.096, 23.383], [0.621, 6.522, 23.261], [0.174, 1.105, 21.842], [3.931, 8.408, 17.552], [5.38, 8.216, 18.853], [1.396, 1.521, 14.591], [1.056, 6.528, 20.047], [9.282, 10.201, 21.249], [2.924, 8.141, 21.299], [4.719, 9.803, 19.832], [6.994, 5.443, 19.572], [5.208, 0.408, 23.588], [8.568, 9.147, 14.536], [5.991, 10.157, 17.148], [5.444, 4.912, 18.178], [7.045, 7.149, 18.268], [2.123, 7.702, 18.735], [6.635, 4.276, 16.699], [2.33, 8.079, 14.851], [6.956, 4.664, 22.696], [0.243, 7.85, 17.892], [5.487, 1.289, 21.284], [9.005, 6.094, 19.575], [0.114, 5.306, 12.794], [5.718, 3.103, 23.179], [8.349, 6.397, 22.708], [2.874, 1.291, 21.335], [3.075, 6.379, 23.219], [10.028, 1.729, 15.32], [1.75, 1.487, 22.981], [2.502, 6.022, 17.67], [6.916, 2.308, 13.637], [6.807, 2.189, 16.984], [8.842, 6.358, 11.247], [9.183, 10.282, 19.255], [0.452, 3.311, 12.908], [8.216, 1.909, 18.867], [0.443, 10.325, 10.767], [9.134, 2.287, 13.586], [5.556, 1.117, 14.965], [3.512, 0.763, 18.394], [2.393, 5.375, 14.913], [6.638, 6.377, 14.018], [0.815, 10.099, 12.823], [4.628, 9.084, 15.534], [7.97, 0.599, 15.279], [9.193, 7.449, 13.609], [1.645, 9.861, 18.487], [3.272, 3.213, 16.511], [0.22, 3.577, 15.36], [3.539, 2.089, 14.766]]}, "notes_on_the_results": {"known_limit": "Where our DFT code holds a lanthanide's 4f shell in the core, it uses pslibrary's PAW files with an added f projector. That projector was set by agreement with VASP, so a repeat in VASP isn't wholly independent. "}, "run_times": ["melt and quench of 2 cells with the learned potential PET-MAD, 64 runs (164 atoms): 2,799 to 5,466 s each on 4 vCPUs (AMD EPYC, Intel Xeon).", "r²SCAN relaxation in our DFT code, 128 runs (164 atoms): 192 to 1,588 s each on 16 vCPUs (AMD EPYC, Intel Xeon).", "HSE06 single point in our DFT code, 4 runs (164 atoms): 889 to 1,066 s each on 16 vCPUs (Intel Xeon)."]}